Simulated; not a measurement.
{"formula": "CaLa6Te8", "space_group": "Fm-3m", "property": "plasma frequency and Fermi velocity", "method": {"name": "r²SCAN+rVV10", "program": "The DFT code and BoltzTraP2 26.3.1", "known_error": "In our tests on 28 metals, its plasma frequencies missed the measured ones by 13% in the median and were mostly too high, most of all in the magnets Fe and FeSn, at 1.7 and 2.6 times the measured."}, "notes": ["BoltzTraP2 interpolated the bands from 680 irreducible k-points. The sums over the Fermi surface are at 300 K, without spin–orbit coupling. The plasma frequency is Drude's, unscreened. All electrons are taken to have one mean free path λ, which isn't calculated. Correlations that make electrons heavier are left out."], "values": {"plasma_frequency_eV": 3.5, "rms_fermi_velocity_1e5_m_per_s": 6.88, "resistivity_times_mean_free_path_1e-16_ohm_m2": 28.3}, "structure": {"cell": {"a": 12.878}, "sites": [["Ca", "4a", 0, 0, 0], ["La", "24d", 0, 0.25, 0.25], ["Te", "8c", 0.25, 0.25, 0.25], ["Te", "24e", 0.2492, 0, 0]], "relaxed_in": "r²SCAN+rVV10", "starting_structure": "a calculated one from the Alexandria database"}, "ground_state": {"method": "r²SCAN+rVV10", "program": "dft", "energy_above_hull_meV_per_atom": 11, "magnetic_order": "none"}, "notes_on_the_results": {"notes": ["On their own k-mesh, these sums have 0.35 states per eV and atom at the Fermi level."]}, "run_times": {"this_property": ["r²SCAN+rVV10 single point with band energies, 11 runs (15 atoms, 5×5×5 k-mesh): from 9 s (bands at 10 k-points) to 77 s (bands at 680 k-points) on 16 vCPUs (AMD EPYC), summing to 8.3 min.", "BoltzTraP2, band interpolation and Boltzmann transport, 6 runs (15 atoms, 6 bands): from 4 s (10 irreducible k-points) to 11 s (680 irreducible k-points) on 4 vCPUs (AMD EPYC), summing to 34 s.", "Together these used 2.3 vCPU-hours."]}}